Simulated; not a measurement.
{"formula": "Cs2V4O9", "space_group": "I-42d", "property": "refractive index and optical absorption", "method": {"name": "r²SCAN+U by independent particles, moved to HSE06's gap, without excitons, local fields, phonons or spin–orbit coupling", "program": "dft", "known_error": "We have no test on magnets, and in our tests on 54 other crystals with direct gaps over 1.2 eV, it missed the refractive index measured below the gap by 3% on average."}, "notes": ["In a magnet one shift for all transitions is crude, and those within an ion's own shell, which colour many such crystals, are missing.", "The onsets share the error of HSE06's gap. In our tests on seven magnetic oxides of Ti or V, HSE06's gap was 0.9 to 2.2 eV wider than the measured one.", "The remaining notes are on the crystal's structure and ground state.", "r²SCAN+U can choose the wrong magnetic order, or give one to a crystal that really has none.", "A U can give moments to a compound with one d electron that really has none, as it does the metal SrVO₃, and VO₂, whose ions really pair."], "caution": "The crystal's structure or ground state is in some doubt; see the notes after the results.", "structure": {"cell": {"a": 5.731, "c": 30.554}, "sites": [["Cs", "8d", 0.2708, 0.25, 0.125], ["V", "16e", 0.1426, 0.7103, 0.0241], ["O", "4a", 0, 0, 0], ["O", "16e", 0.121, 0.6849, 0.4836], ["O", "16e", 0.2149, 0.7359, 0.1753]], "relaxed_in": "r²SCAN+U (U = 1 eV on V)", "starting_structure": "a calculated one from the Materials Project"}, "values": {"refractive_index_at_long_wavelengths": 1.87, "electronic_permittivity": 3.5, "refractive_index_at_589_nm": 1.91, "refractive_index_at_589_nm_by_polarisation": {"across c": 1.86, "along c": 2.0}, "birefringence_at_long_wavelengths": 0.139, "birefringence_at_589_nm": 0.142, "abbe_number": 29, "onset_of_direct_absorption_at_1_per_μm_eV": 3.79, "onset_above_band_gap_eV": 0.0, "onset_of_direct_absorption_at_10_per_μm_eV": 4.31, "direct_absorption_at_589_nm_per_μm": 0, "efficiency_of_an_ideal_solar_cell_0.5_μm_thick_by_direct_absorption_percent": 0.2}, "ground_state": {"method": "r²SCAN+U", "program": "dft", "energy_above_hull_meV_per_atom": 0, "magnetic_order": "antiferromagnetic", "kind_of_order_is_decided_in_this_method": false}, "notes_on_the_results": {"notes": ["Every transition is moved up by 1.58 eV, which makes the least direct gap 3.79 eV, as in HSE06. That is also its band gap.", "The transition across r²SCAN+U's least direct gap is weak: its Kane energy 2|p|²/m is 0.03 eV, as a mean over polarisations (0.04 across c and 0.00 along c). Several states lie at each end, and the Kane energy is summed over those at one end. The first transition at that point whose mean Kane energy is 1 eV or more lies 2.75 eV higher.", "Some polarisation reaches 1 per μm at 3.79 eV, and at 4.16 eV all of them do, a spread of 0.37 eV. By axis, it is first reached at 3.79 eV across c and 4.08 eV along c. In between, the strongest absorption falls back to 0.50 per μm, at 4.05 eV.", "Up to 11 eV, the mean ε₂, smoothed by 0.1 eV, has peaks of 0.86 at 4.4 eV, 0.98 at 5.1 eV, 4.7 at 7.6 eV and 5.2 at 8.6 eV.", "The remaining notes are on the crystal's structure and ground state.", "The magnetic order is undecided, since the lowest states are too close to rank with confidence."]}, "run_times": {"this_property": ["HSE06 single point with band energies (60 atoms, 6 k-points, bands at 8 k-points, spin-polarised): 3.2 min on 32 vCPUs (AMD EPYC).", "r²SCAN+U single point with independent-particle optics (60 atoms, 64 k-points, 32-point k-mesh for the optics, 530 bands, k·p interpolation between the k-points, spin-polarised): 9.0 min on 16 vCPUs (AMD EPYC).", "r²SCAN+U single point with independent-particle optics (60 atoms, 64 k-points, 1 k-point for the optics, 169 empty bands, spin-polarised): 7.5 min on 16 vCPUs (AMD EPYC).", "Together these used 6.1 vCPU-hours."]}}